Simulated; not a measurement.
{"formula": "HoRh2", "space_group": "Fd-3m", "property": "relaxed structure and ground state", "method": {"name": "r²SCAN0", "program": "our DFT code", "in_general": "The crystal is relaxed with density functional theory in our DFT code, a plane-wave PAW code, using r²SCAN0, a hybrid of r²SCAN with a quarter of exact exchange, with spin. DFT starts from a learned potential's guess (PET-MAD or PET-OMat) where that lies near the starting structure, and from the starting structure too where the guess goes far. A few collinear magnetic orders are tried wherever a moment survives, and the relaxation keeps the starting symmetry unless such an order lowers it. All this is at 0 K, for perfectly ordered crystals, without zero-point energy, spin–orbit coupling, a Hubbard U or long-range dispersion forces. Here r²SCAN relaxes each crystal first and searches its magnetic orders. r²SCAN0 then relaxes it again on a coarser k-mesh, and its energy is corrected to the usual mesh by the change that r²SCAN shows between the two. In HSE06, where we tested it, that leaves an error of about 2 meV per atom in an insulator, and up to 20 in a metal. Where both functionals give a crystal no moments and a gap of over 0.15 eV, and r²SCAN shows that the coarser mesh displaces its structure, that is corrected in the same way.", "caveats": ["Holding 4f in the core can leave false steps in formation energy against La and Lu, which keep it in the valence. We haven't measured them in r²SCAN0. A frozen 4f shell overstates the lanthanides' contraction. In our r²SCAN tests against measured cells, insulators' volumes were typically 2% too large with Pr or Nd and 1 to 2% too small with Dy to Tm, against 0.5% too large with Y, La or Lu.", "Our PAW files hold the 4f electrons of Ho in the core, as those of a trivalent ion, so its 4f moments and levels are left out unless a method treats that shell by name."]}, "notes": ["Ho is calculated as trivalent, with its 4f electrons held in the core, so their moment and levels are left out. Its PAW file is pslibrary's, regenerated by Quantum ESPRESSO 7.5's atomic code with an added f projector that was set by agreement with VASP.", "Holding 4f in the core can leave false steps in formation energy against La and Lu, which keep it in the valence. We haven't measured them in r²SCAN0. A frozen 4f shell overstates the lanthanides' contraction. In our r²SCAN tests against measured cells, insulators' volumes were typically 2% too large with Pr or Nd and 1 to 2% too small with Dy to Tm, against 0.5% too large with Y, La or Lu.", "r²SCAN0 began from r²SCAN's result, and ran on a coarser k-mesh. Its energy is corrected to the usual mesh by the change that r²SCAN shows between the two, which in a metal leaves it uncertain by 5 to 20 meV per atom."], "structure": {"origin_choice": 2, "cell": {"a": 7.408}, "sites": [["Ho", "8a", 0.125, 0.125, 0.125], ["Rh", "16d", 0.5, 0.5, 0.5]], "relaxed_in": "r²SCAN0", "starting_structure": "a measured one from the Crystallography Open Database", "before_relaxation": {"space_group": "Fd-3m", "origin_choice": 2, "cell": {"a": 7.425}, "sites": [["Ho", "8a", 0.125, 0.125, 0.125], ["Rh", "16d", 0.5, 0.5, 0.5]]}}, "values": {"volume_Å3_per_atom": 16.94, "density_g_per_cm3": 12.12, "formation_energy_eV_per_atom": -0.946, "band_gap_eV": 0.0, "magnetic_order_without_4f_moments": "none"}, "measured": ["Measured at an unlisted temperature: a = 7.425 Å (Loebich and Raub, Journal of the Less-Common Metals 46, 1, 1976; COD 1522391). The relaxed volume is 0.7% smaller."], "notes_on_the_results": {"notes": ["Relaxed HoRh₂: space group Fd-3m, 6 atoms in the primitive cell, 16.94 Å³ per atom, 12.12 g/cm³", "Neighbours: Ho has 12 Rh at 3.07 Å and 4 Ho at 3.21 Å. Rh has 6 Rh at 2.62 Å and 6 Ho at 3.07 Å [icosahedron].", "Formation energy: −0.946 eV per atom, from hcp Ho (space group P6_3/mmc, with weak ferromagnetic 5d moments in r²SCAN0) and fcc Rh (space group Fm-3m).", "Magnetism: no moments. Ho's 4f moment is left out, since its 4f electrons are held in the core. No lower state with moments came from a search in r²SCAN, or from a start with high spins in r²SCAN0.", "r²SCAN had relaxed the crystal to 17.30 Å³ per atom.", "Band gap (r²SCAN0): none, so it is a metal."]}, "run_times": {"this_calculation": ["Our DFT code, r²SCAN single point, 7 runs (6 atoms): from 3 s (7×7×7 k-mesh, light settings) to 7 s (5×5×5 k-mesh, spin-polarised) on 4 vCPUs, summing to 33 s.", "Our DFT code, r²SCAN relaxation (6 atoms, 7×7×7 k-mesh, 4 steps): 8 s on 4 vCPUs (AMD EPYC).", "Our DFT code, r²SCAN0 single point, 3 runs (6 atoms, 5×5×5 k-mesh): from 15 s to 58 s (spin-polarised) on 16 vCPUs (AMD EPYC), summing to 2.0 min.", "Our DFT code, r²SCAN0 relaxation (6 atoms, 5×5×5 k-mesh, 5 steps): 2.1 min on 16 vCPUs (AMD EPYC).", "Together these used 69 vCPU-minutes."]}}